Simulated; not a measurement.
{"formula": "Na3Sc3RuO8", "space_group": "R-3m", "property": "Bader charges", "method": {"name": "r²SCAN, with Bader's analysis of the density", "program": "our DFT code", "known_error": "In our tests on over 100 crystals, our DFT code's and VASP's mean charges of an element differed by 0.01 e in the median, and by about 0.3 e at most, in perchlorates, where our DFT code's match a calculation with all the electrons."}, "notes": ["Sites are numbered by element in the order of the structure's list, and are given only where an element's atoms differ by 0.05 e or more.", "A Bader charge is not an oxidation state: in a salt it's usually smaller, and in an alloy it also counts how the atoms share the space.", "Our own script averages the atoms' charges, and gives any maximum of the density on a bond between two like atoms of a non-metal or metalloid to those atoms.", "The remaining notes are on the crystal's structure and ground state.", "r²SCAN can choose the wrong magnetic order, or give one to a crystal that really has none."], "caution": "The crystal's structure or ground state is in some doubt; see the notes after the results.", "structure": {"cell": {"a": 6.248, "c": 16.269}, "sites": [["Na", "9d", 0.5, 0, 0.5], ["Sc", "9e", 0.5, 0, 0], ["Ru", "3a", 0, 0, 0], ["O", "6c", 0, 0, 0.266], ["O", "18h", 0.1599, 0.8401, 0.0654]], "relaxed_in": "r²SCAN", "starting_structure": "a calculated one from the Alexandria database"}, "values": {"mean_charges_e": {"Na": 0.87, "Sc": 2.06, "Ru": 1.75, "O": -1.32}, "charges_of_unlike_sites_e": {"O1": -1.44, "O2": -1.28}, "mean_basin_volumes_Å3": {"Na": 8.1, "Sc": 8.4, "Ru": 11.2, "O": 15.2}}, "ground_state": {"method": "r²SCAN", "program": "our DFT code", "energy_above_hull_meV_per_atom": 22, "magnetic_order": "antiferromagnetic"}, "notes_on_the_results": {"notes": ["The remaining notes are on the crystal's structure and ground state.", "In its magnetic order, a distortion strains the crystal by up to 0.4% and shifts atoms by up to 0.03 Å, which is averaged out in the structure that is given.", "Without a U, the gap in r²SCAN of a compound with moments on an open d shell can be several times too narrow.", "The ground state leaves out spin–orbit coupling, which is strong on Ru, and can change or remove the moments, and with them the order and any gap."]}, "run_times": {"this_property": ["Our DFT code, r²SCAN single point with Bader charges (30 atoms, 96 k-points, spin-polarised): 51 s on 16 vCPUs (Intel Xeon)."]}}